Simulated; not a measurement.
{"formula": "Na2SrCeO4", "space_group": "P2/m", "property": "Bader charges", "method": {"name": "r²SCAN, with Bader's analysis of the density", "program": "our DFT code", "known_error": "In our tests on over 100 crystals, our DFT code's and VASP's mean charges of an element differed by 0.01 e in the median, and by about 0.3 e at most, in perchlorates, where our DFT code's match a calculation with all the electrons."}, "notes": ["A Bader charge is not an oxidation state: in a salt it's usually smaller, and in an alloy it also counts how the atoms share the space.", "Our own script averages the atoms' charges, and gives any maximum of the density on a bond between two like atoms of a non-metal or metalloid to those atoms.", "The remaining notes are on the crystal's structure and ground state.", "The gap in r²SCAN is typically 20 to 30% too narrow, by our tests."], "structure": {"cell": {"a": 5.868, "b": 3.569, "c": 6.191, "beta": 110.7}, "sites": [["Na", "1a", 0, 0, 0], ["Na", "1f", 0, 0.5, 0.5], ["Sr", "1e", 0.5, 0.5, 0], ["Ce", "1g", 0.5, 0, 0.5], ["O", "2m", 0.2853, 0, 0.7246], ["O", "2n", 0.2779, 0.5, 0.2779]], "relaxed_in": "r²SCAN", "starting_structure": "a calculated one from the Alexandria database"}, "values": {"mean_charges_e": {"Na": 0.87, "Sr": 1.54, "Ce": 2.24, "O": -1.38}, "mean_basin_volumes_Å3": {"Na": 9.0, "Sr": 16.5, "Ce": 16.2, "O": 17.6}}, "ground_state": {"method": "r²SCAN", "program": "our DFT code", "energy_above_hull_meV_per_atom": 30, "magnetic_order": "none"}, "run_times": {"this_property": ["Our DFT code, r²SCAN single point with Bader charges (8 atoms, 320 k-points): 59 s on 4 vCPUs (Intel Xeon)."]}}